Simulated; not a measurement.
{"formula": "Rb3CeBi2Se6", "space_group": "C2/m", "property": "Bader charges", "method": {"name": "r²SCAN+rVV10, with Bader's analysis of the density", "program": "our DFT code", "known_error": "In our tests on over 100 crystals, our DFT code's and VASP's mean charges of an element differed by 0.01 e in the median, and by about 0.3 e at most, in perchlorates, where our DFT code's match a calculation with all the electrons."}, "notes": ["A Bader charge is not an oxidation state: in a salt it's usually smaller, and in an alloy it also counts how the atoms share the space.", "Our own script averages the atoms' charges, and gives any maximum of the density on a bond between two like atoms of a non-metal or metalloid to those atoms.", "The values leave out spin–orbit coupling.", "The remaining notes are on the crystal's structure and ground state.", "r²SCAN leaves the 4f electron of trivalent Ce at the Fermi level, which can make an insulator a metal. A partly filled 4f shell has several states in r²SCAN, and a calculation can end in one that is up to 0.1 eV per atom above the lowest.", "The ground state's two gaps alone don't show whether spin–orbit coupling has inverted the bands.", "With spin–orbit coupling a gap in r²SCAN+rVV10 is usually too narrow, unless the bands are inverted, so it needn't be nearer the real one than the gap without.", "r²SCAN+rVV10 can choose the wrong magnetic order, or give one to a crystal that really has none."], "caution": "Some of these results are doubtful; see the notes after them.", "values": {"mean_charges_e": null}, "structure": {"cell": {"a": 7.492, "b": 12.98, "c": 8.296, "beta": 107.52}, "sites": [["Rb", "2a", 0, 0, 0], ["Rb", "4g", 0, 0.3333, 0], ["Ce", "2d", 0, 0.5, 0.5], ["Bi", "4h", 0, 0.1667, 0.5], ["Se", "4i", 0.2317, 0, 0.7045], ["Se", "8j", 0.2364, 0.3318, 0.7045]], "relaxed_in": "r²SCAN+rVV10", "starting_structure": "a calculated one from the Alexandria database"}, "ground_state": {"method": "r²SCAN+rVV10", "program": "our DFT code", "energy_above_hull_meV_per_atom": 0, "magnetic_order": "ferromagnetic", "kind_of_order_is_decided_in_this_method": false}, "notes_on_the_results": {"notes": ["A run for this analysis departs from the ground state's: a moment differs by 2.04 μB. So one of the two isn't converged, or they are in different states. For that reason its figures, which follow, don't count as the crystal's values.", "Bader charges, in e, as each element's mean: Rb +0.79, Ce +1.81, Bi +1.20 and Se −1.09.", "The atoms' regions have mean volumes, in Å³, of: Rb 28.6, Ce 21.7, Bi 24.2 and Se 38.1.", "The remaining notes are on the crystal's structure and ground state.", "The magnetic order is undecided, since the lowest states are too close to rank with confidence. The spins lie 7.5 Å or more apart and hardly couple, so they would be paramagnetic at all but the lowest temperatures.", "Beside the open 4f shell of trivalent Ce, the gap in r²SCAN+rVV10 usually opens at the 4f levels, and one of this size was typically a third of HSE06's in our tests."]}, "run_times": {"this_property": ["Our DFT code, r²SCAN+rVV10 single point with Bader charges (12 atoms, 100 k-points, spin-polarised): 13 min on 16 vCPUs (Intel Xeon)."]}}